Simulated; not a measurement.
{"formula": "SrCaCu2H6", "space_group": "C2/c", "property": "refractive index and optical absorption", "method": {"name": "r²SCAN by independent particles, moved to HSE06's gap, without excitons, local fields, phonons or spin–orbit coupling", "program": "dft", "known_error": "In our tests on 54 crystals with direct gaps over 1.2 eV, it missed the refractive index measured below the gap by 3% on average, while Abbe numbers were about a quarter too high, and absorption near the edge was often only half the measured."}, "notes": ["The onsets share the error of HSE06's gap. In our tests on 80 compounds of Cu or Ag, HSE06 missed the measured gap by 0.35 eV on average, and was usually too narrow.", "Coordinates of k are in the reciprocal axes of the conventional cell.", "The remaining notes are on the crystal's structure and ground state.", "The gap in r²SCAN is typically 20 to 30% too narrow, by our tests."], "values": {"refractive_index_at_long_wavelengths": 2.25, "electronic_permittivity": 5.06, "refractive_index_at_589_nm": 2.48, "refractive_index_at_589_nm_by_polarisation": {"along b": 2.35, "at 5° from a": 2.4, "nearly perpendicular to the ab plane": 2.67}, "birefringence_at_long_wavelengths": 0.154, "birefringence_at_589_nm": 0.324, "abbe_number": null, "onset_of_direct_absorption_at_1_per_μm_eV": 2.23, "onset_above_band_gap_eV": 0.21, "onset_of_direct_absorption_at_10_per_μm_eV": 3.15, "direct_absorption_at_589_nm_per_μm": 0, "efficiency_of_an_ideal_solar_cell_0.5_μm_thick_by_direct_absorption_percent": 14.5}, "structure": {"cell": {"a": 8.829, "b": 9.783, "c": 5.801, "beta": 105.58}, "sites": [["Sr", "4e", 0, 0.1645, 0.25], ["Ca", "4e", 0, 0.5993, 0.25], ["Cu", "8f", 0.2255, 0.0926, 0.7867], ["H", "8f", 0.0868, 0.3934, 0.139], ["H", "8f", 0.1465, 0.2302, 0.6654], ["H", "8f", 0.1851, 0.0183, 0.0323]], "relaxed_in": "r²SCAN", "starting_structure": "a calculated one from the Alexandria database"}, "ground_state": {"method": "r²SCAN", "program": "dft", "energy_above_hull_meV_per_atom": 62, "magnetic_order": "none"}, "notes_on_the_results": {"notes": ["Every transition is moved up by 0.89 eV, which makes the least direct gap 2.17 eV, as in HSE06. The band gap in HSE06 is 2.01 eV, and without phonons nothing is absorbed between the two.", "The transition across r²SCAN's least direct gap, at the zone-boundary point k = (0, 1, 0), is weak: its Kane energy 2|p|²/m is 0.75 eV, as a mean over polarisations. The first transition at that point whose mean Kane energy is 1 eV or more lies 0.79 eV higher.", "Some polarisation reaches 1 per μm at 2.18 eV, and at 3.04 eV all of them do, a spread of 0.86 eV. The first polarisation lies nearly perpendicular to the ab plane and the last at 4° from a, 89° apart.", "Up to 9 eV, the mean ε₂, smoothed by 0.1 eV, has peaks of 7.5 at 3.7 eV and 4.2 at 7.3 eV.", "The mean index rises by 0.1784 from 656 to 486 nm, for an Abbe number of 8.3, which doesn't count, since the crystal absorbs at or near those wavelengths.", "Sunlight (AM1.5G) offers 14.3 mA/cm² above the band gap of 2.01 eV, of which a film 500 nm thick on a mirror, with no reflection at its front, absorbs 9.3 by direct transitions. With only the radiative loss of a perfect absorber with that gap, a film's efficiency would be 14.5%."]}, "run_times": {"this_property": ["HSE06 single point with band energies (20 atoms, 75 k-points, bands at 2 k-points): 23 s on 16 vCPUs (AMD EPYC).", "r²SCAN single point with independent-particle optics (20 atoms, 75 k-points, 139 bands, k·p interpolation between the k-points): 2.1 min on 4 vCPUs (Intel Xeon).", "r²SCAN single point with independent-particle optics (20 atoms, 75 k-points, 1 k-point for the optics, 46 empty bands): 37 s on 4 vCPUs (Intel Xeon).", "Together these used 17 vCPU-minutes."]}}